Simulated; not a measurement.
{"formula": "InGaAs2", "space_group": "I-42d", "property": "point defect", "of": {"defect": "interstitial H"}, "method": {"name": "DD-RSH-CAM supercell at one k-point, with the atoms held where r²SCAN+rVV10 left them after a search in PBEsol, and corrected for its size", "program": "VASP 6.6.1, with our DFT code for the band gap and the permittivities, and pydefect 0.10.1 for the correction", "known_error": "Hydrogen's levels were 0.13 eV from measured ones on average in eight semiconductors."}, "notes": ["Those differ slightly, which adds to the error of any difference between the runs, and can by itself fail a check.", "Only its likeliest places were calculated, so a lower one may have been missed. Only the nearest neighbours are listed, so longer bonds may be left out."], "caution": "Some of these results are doubtful; see the notes after them.", "values": {"host_band_gap_eV": 0.99, "stable_charges": [1, -1], "further_charges_may_be_stable": true, "transition_levels": [{"charges": "+1/-1", "above_valence_band_eV": 0.99, "below_conduction_band_eV": 0.0}]}, "structure": {"cell": {"a": 5.875, "c": 11.654}, "sites": [["In", "4a", 0, 0, 0], ["Ga", "4b", 0, 0, 0.5], ["As", "8d", 0.2757, 0.25, 0.125]], "relaxed_in": "r²SCAN+rVV10", "starting_structure": "a calculated one from the Alexandria database"}, "ground_state": {"method": "r²SCAN+rVV10", "program": "our DFT code", "energy_above_hull_meV_per_atom": 8, "magnetic_order": "none"}, "notes_on_the_results": {"notes": ["Charges from +1 to −1 were calculated, in a supercell of 48 atoms whose images lie 11.0 Å apart. There, at one mean-value k-point, away from Γ, VASP relaxed ten defect structures with PBEsol, and then, with r²SCAN+rVV10, the best at each charge that the defect held. A relaxation stops, often at its first step in the second functional, once it is predicted to gain under 4 meV more in the first or 8 meV in the second, and that gain is counted. One that runs out of steps may have up to 50 meV left. The size correction (after Kumagai and Oba) uses a static permittivity of 13.8 to 13.9 by axis, from our DFT code's perturbation theory with r²SCAN. That functional gives this crystal a direct gap of only 0.53 eV, so the permittivity is a rough one, from a coarse k-mesh that avoids the points of high symmetry.", "VASP then ran DD-RSH-CAM on three of the defect's structures and on the perfect cell, with the atoms held. Those are the states that were stable in r²SCAN or might become so, and the hybrid hasn't tested any other charge. The valence-band top is the perfect cell's highest level, moved by r²SCAN's step from its k-point to the true top, and the gap of 1.0 eV is DD-RSH-CAM's by our DFT code. DD-RSH-CAM's share of exact exchange falls from 100% at short range to 8% at long range, which is the inverse of the crystal's electronic permittivity, and is half way between at 0.4 Å.", "As the Fermi level rises through the gap, the defect's charge goes from +1 to −1. (+1/−1) lies 0.99 eV above the valence-band top and 0.00 eV below the conduction-band bottom. It takes more than one electron at once, but there the charge 0 lies 0.00 eV higher by a hydrogen-like estimate, so near that a negative U isn't shown.", "Counting from the valence-band top, the study from r²SCAN+rVV10's energies, in HSE06's gap of 0.9 eV, has (+1/−1) at 0.80 eV. That puts (+1/−1) 0.06 eV below HSE06's conduction-band bottom.", "At a charge of +1, it has 1 As at 1.54 Å. At a charge of −1, it has 1 Ga at 1.67 Å, and one Ga atom has moved 0.7 Å towards it.", "The level (+1/−1) lies so near the conduction-band bottom that the charge −1 may not be stable.", "The remaining notes are on the crystal's structure and ground state.", "Only estimates put some other structures of this formula higher, so one may still be lower. They rest partly on a stored DFT result in our DFT code's r²SCAN, shifted by a fit to the scale of our DFT code's r²SCAN+rVV10, and partly on a structure that a learned potential relaxed, and DFT didn't.", "At its size, the gap in r²SCAN+rVV10 is typically 20 to 40% too narrow, by our tests, and can be under half the real one."]}, "run_times": {"this_property": ["Our DFT code, r²SCAN DFPT permittivity and Born charges with their ground state (8 atoms, 200 k-points, further k-points of its own for the field's response): 64 s on 16 vCPUs (AMD EPYC).", "Our DFT code, RPA@r²SCAN dielectric matrix at one q-point with its ground state (8 atoms, 4 k-points, 839 empty bands, 150 eV screening cutoff): 14 s on 16 vCPUs (AMD EPYC).", "Our DFT code, DD-RSH-CAM single point (8 atoms, 75 k-points): 49 s on 16 vCPUs (AMD EPYC).", "Our DFT code, r²SCAN single point, 2 runs (8 atoms): 7 s (75 k-points) and 13 s (200 k-points) on 4 vCPUs (AMD EPYC).", "Our DFT code, r²SCAN single point with band energies, 3 runs (8 atoms): from 10 s (5×5×5 k-mesh, bands at 4 k-points) to 21 s (147 k-points, bands at 70 k-points) on 4 vCPUs (AMD EPYC), summing to 42 s.", "Our DFT code, HSE06 single point (8 atoms, 75 k-points): 31 s on 16 vCPUs (AMD EPYC).", "Our DFT code, r²SCAN DFPT permittivity and Born charges with their ground state (8 atoms, 75 k-points): 9.6 min on 4 vCPUs (AMD EPYC).", "Our DFT code, r²SCAN DFPT Γ-point phonons with their ground state (8 atoms, 75 k-points): 8.4 min on 16 vCPUs (AMD EPYC).", "pydefect, finite-size charge corrections, 13 runs: 2 to 3 s each on 4 vCPUs (AMD EPYC), summing to 31 s.", "Its runs, timed or not, include those on the perfect crystal, and the semilocal search for the defect's structures."]}}